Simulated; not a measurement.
{"formula": "Ca8P5Se", "space_group": "I-4", "property": "Bader charges", "method": {"name": "r²SCAN, with Bader's analysis of the density", "program": "our DFT code", "known_error": "In our tests on over 100 crystals, our DFT code's and VASP's mean charges of an element differed by 0.01 e in the median, and by about 0.3 e at most, in perchlorates, where our DFT code's match a calculation with all the electrons."}, "notes": ["A Bader charge is not an oxidation state: in a salt it's usually smaller, and in an alloy it also counts how the atoms share the space.", "Our own script averages the atoms' charges, and gives any maximum of the density on a bond between two like atoms of a non-metal or metalloid to those atoms.", "Electrons between the atoms, as in an electride, count as an atom's unless the density has a maximum there."], "structure": {"cell": {"a": 8.742, "c": 8.737}, "sites": [["Ca", "8g", 0.0693, 0.1763, 0.3065], ["Ca", "8g", 0.0701, 0.3162, 0.9383], ["P", "2a", 0, 0, 0], ["P", "8g", 0.1279, 0.2504, 0.6223], ["Se", "2c", 0, 0.5, 0.25]], "relaxed_in": "r²SCAN", "starting_structure": "a calculated one from the Alexandria database"}, "values": {"mean_charges_e": {"Ca": 1.41, "P": -1.95, "Se": -1.52}, "mean_basin_volumes_Å3": {"Ca": 14.2, "P": 36.9, "Se": 36.2}}, "ground_state": {"method": "r²SCAN", "program": "our DFT code", "energy_above_hull_meV_per_atom": 32, "magnetic_order": "none"}, "notes_on_the_results": {"notes": ["The remaining notes are on the crystal's structure and ground state.", "The ground state's Fermi level lies about 0.4 eV below a gap of about 2.1 eV, with 1 hole between them for every 14 atoms."]}, "run_times": {"this_property": ["Our DFT code, r²SCAN single point with Bader charges (14 atoms, 256 k-points): 18 s on 16 vCPUs (AMD EPYC)."]}}